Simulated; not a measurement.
{"formula": "BiCu3S3", "space_group": "P2_12_12_1", "property": "point defect", "of": {"defect": "Sn on Bi's site"}, "method": {"name": "HSE06 supercell at one k-point, with the atoms held where r²SCAN left them after a search in PBEsol, and corrected for its size", "program": "VASP 6.6.1, with our DFT code for the band gap and the permittivities, and pydefect 0.10.1 for the correction"}, "notes": ["Charges from +1 to −1 were calculated, in a supercell of 56 atoms whose images lie 10.2 Å apart. There, at one mean-value k-point, away from Γ, VASP relaxed eight defect structures with PBEsol, and then, with r²SCAN, the best at each charge that the defect held. A relaxation stops, often at its first step in the second functional, once it is predicted to gain under 4 meV more in the first or 8 meV in the second, and that gain is counted. One that runs out of steps may have up to 50 meV left. The size correction (after Kumagai and Oba) uses a static permittivity of 12.9 to 15.9 by axis.", "Only the nearest neighbours are listed, so longer bonds may be left out.", "The remaining notes are on the crystal's structure and ground state.", "r²SCAN puts Cu's and Ag's filled d levels too high, so such a compound's gap is typically 0.6 to 1.1 eV too narrow, and can close.", "With spin–orbit coupling a gap in r²SCAN is usually too narrow, so it needn't be nearer the real one than the gap without."], "caution": "Some of these results are doubtful; see the notes after them.", "values": {"host_band_gap_eV": 1.71, "stable_charges": [0, -1], "transition_levels": [{"charges": "0/-1", "above_valence_band_eV": null, "below_conduction_band_eV": null}]}, "structure": {"cell": {"a": 6.659, "b": 7.73, "c": 10.46}, "sites": [["Bi", "4a", 0.1232, 0.1961, 0.263], ["Cu", "4a", 0.0256, 0.5599, 0.5417], ["Cu", "4a", 0.0645, 0.1734, 0.5962], ["Cu", "4a", 0.1282, 0.3637, 0.9145], ["S", "4a", 0.0932, 0.8088, 0.4271], ["S", "4a", 0.1019, 0.8271, 0.0585], ["S", "4a", 0.118, 0.5514, 0.7491]], "relaxed_in": "r²SCAN", "starting_structure": "a measured one from the Crystallography Open Database"}, "ground_state": {"method": "r²SCAN", "program": "our DFT code", "energy_above_hull_meV_per_atom": 12, "magnetic_order": "none"}, "notes_on_the_results": {"notes": ["VASP then ran HSE06 on two of the defect's structures and on the perfect cell, with the atoms held. Those are the states that were stable in r²SCAN or might become so, and the hybrid hasn't tested any other charge. The valence-band top is the perfect cell's highest level, moved by r²SCAN's step from its k-point to the true top, and the gap of 1.7 eV is HSE06's by our DFT code. These values leave out spin–orbit coupling, which narrows the ground state's gap by 0.38 eV.", "A carrier is widely spread in the hybrid. In so small a cell its exchange with itself and the size correction then make its level too deep, so that isn't settled. In our tests such acceptors came out 0.15 to 0.35 eV deeper than measured.", "As the Fermi level rises through the gap, the defect's charge goes from 0 to −1. (0/−1) isn't settled, and came out 0.22 eV above the valence-band top and 1.49 eV below the conduction-band bottom. No positive state was found to be stable in the gap.", "Counting from the valence-band top, the study from r²SCAN's energies, in the same gap, has (0/−1) shallow, about 0.072 eV from the valence-band top by a hydrogen-like model.", "At a charge of −1, it has 3 S at 2.62 Å, where Bi had 3 S at 2.60 Å. At a charge of 0, with one unpaired electron and 40% of the atoms' spin on four Cu, three S and one Sn, it has 3 S at 2.63 Å, where Bi had 3 S at 2.60 Å.", "At a charge of 0 a carrier has a wide orbital, which in so small a cell gains up to 0.12 eV too much by exchange with itself, so it may be bound that much less.", "The remaining notes are on the crystal's structure and ground state.", "The ground state's band edges weren't searched for again with spin–orbit coupling, so its gap with that may be too wide."], "on_the_method": {"known_error": "Twenty donors' levels were 0.13 eV from measured ones on average, but the eight deeper than 0.1 eV were 0.3 off and the worst 1.2."}}, "run_times": {"this_property": ["Our DFT code, r²SCAN single point (28 atoms, 24 k-points): 42 s on 4 vCPUs (AMD EPYC).", "Our DFT code, HSE06 single point with band energies (28 atoms, 36 k-points, bands at 4 k-points): 11 min on 32 vCPUs (Intel Xeon).", "Our DFT code, r²SCAN single point with band energies (28 atoms, 54 k-points, bands at 4 k-points): 18 s on 16 vCPUs (Intel Xeon).", "Our DFT code, r²SCAN DFPT Γ-point phonons, permittivity and Born charges with their ground state (28 atoms, 54 k-points, further k-points of its own for the field's response): 6.0 min on 16 vCPUs (AMD EPYC).", "pydefect, finite-size charge corrections, 8 runs: 2 to 3 s each on 4 vCPUs (AMD EPYC), summing to 18 s.", "Its runs, timed or not, include those on the perfect crystal, and the semilocal search for the defect's structures."]}}